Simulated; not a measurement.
{"formula": "C23H34O3", "space_group": "P1", "property": "band gap under pressure", "method": {"name": "r²SCAN+rVV10, from cells of slightly less and more volume with the shape and atoms relaxed, at 0 K", "program": "dft", "known_error": "In our tests of r²SCAN on nine mostly stiff crystals without moments, the gap's dE/d ln V was on average 1.0 eV from the measured one and its dE/dP 7 meV per GPa, though a soft crystal's error per GPa can be many times that."}, "notes": ["Its molecules, chains or layers are only weakly bound to one another, so the modulus, and any slope per GPa, is rough.", "The remaining notes are on the crystal's structure and ground state.", "In a crystal of molecules, the gap in r²SCAN+rVV10 was typically 35 to 45% narrower than by G₀W₀ in our tests."], "caution": "Some of these results are doubtful; see the notes after them.", "structure": {"cell": {"a": 6.121, "b": 7.938, "c": 10.717, "alpha": 73.05, "beta": 81.6, "gamma": 70.25}, "sites": [["C", "1a", 0, 0, 0], ["C", "1a", 0.0031, 0.3289, 0.6705], ["C", "1a", 0.1944, 0.349, 0.597], ["C", "1a", 0.2496, 0.085, 0.4879], ["C", "1a", 0.2835, 0.5135, 0.5616], ["C", "1a", 0.3253, 0.434, 0.9353], ["C", "1a", 0.3567, 0.2026, 0.5342], ["C", "1a", 0.4291, 0.9706, 0.4041], ["C", "1a", 0.4512, 0.3235, 0.4133], ["C", "1a", 0.4946, 0.4684, 0.4653], ["C", "1a", 0.4972, 0.5323, 0.8656], ["C", "1a", 0.5428, 0.0804, 0.6336], ["C", "1a", 0.5434, 0.0862, 0.2892], ["C", "1a", 0.5927, 0.8962, 0.1301], ["C", "1a", 0.6408, 0.2132, 0.3337], ["C", "1a", 0.7251, 0.967, 0.2059], ["C", "1a", 0.7254, 0.3429, 0.2163], ["C", "1a", 0.7393, 0.8099, 0.0235], ["C", "1a", 0.8436, 0.4689, 0.7313], ["C", "1a", 0.8515, 0.9436, 0.9275], ["C", "1a", 0.8576, 0.2485, 0.1142], ["C", "1a", 0.8604, 0.0823, 0.1078], ["C", "1a", 0.9018, 0.8019, 0.2923], ["H", "1a", 0.0456, 0.7318, 0.2336], ["H", "1a", 0.0782, 0.0987, 0.9316], ["H", "1a", 0.1437, 0.8748, 0.0388], ["H", "1a", 0.1012, 0.1782, 0.4297], ["H", "1a", 0.1459, 0.6379, 0.5169], ["H", "1a", 0.1833, -0.0072, 0.5704], ["H", "1a", 0.1938, 0.5227, 0.9886], ["H", "1a", 0.2376, 0.4048, 0.8662], ["H", "1a", 0.3236, 0.5412, 0.6482], ["H", "1a", 0.303, 0.398, 0.3496], ["H", "1a", 0.3435, 0.8964, 0.3662], ["H", "1a", 0.4128, 0.3042, 1.0037], ["H", "1a", 0.4145, 0.6651, 0.7981], ["H", "1a", 0.4042, 0.18, 0.2237], ["H", "1a", 0.463, -0.0011, 0.7164], ["H", "1a", 0.4454, 1.0128, 0.0856], ["H", "1a", 0.5042, 0.5909, 0.3883], ["H", "1a", 0.5624, 0.8644, 0.4671], ["H", "1a", 0.5176, 0.7958, 0.1991], ["H", "1a", 0.5911, 0.5567, 0.9341], ["H", "1a", 0.5747, 0.4593, 0.1733], ["H", "1a", 0.6133, 0.1641, 0.6711], ["H", "1a", 0.687, 0.9841, 0.5921], ["H", "1a", 0.658, 0.4115, 0.5148], ["H", "1a", 0.6287, 0.7735, 0.971], ["H", "1a", 0.7128, 0.0686, 0.8824], ["H", "1a", 0.7885, 0.1278, 0.3946], ["H", "1a", 0.8226, 0.6987, 0.3528], ["H", "1a", 0.8323, 0.4075, 0.2485], ["H", "1a", 0.875, 0.6815, 0.0656], ["H", "1a", 0.9223, 0.7968, 0.7982], ["H", "1a", 0.9561, 0.3228, 0.0389], ["H", "1a", 0.9611, 0.2014, 0.6877], ["H", "1a", 0.9761, 0.8504, 0.3565], ["O", "1a", -0.0026, 0.866, 0.8289], ["O", "1a", 0.664, 0.4116, 0.7942], ["O", "1a", 0.8619, 0.6187, 0.7287]], "relaxed_in": "r²SCAN+rVV10", "starting_structure": "a measured one from the Crystallography Open Database"}, "values": {"gap_slope_with_pressure_meV_per_GPa": -25.6, "gap_slope_with_log_volume_eV": 0.32, "least_direct_gap_slope_with_log_volume_eV": 0.08, "hydrostatic_bulk_modulus_GPa": 12.4}, "ground_state": {"method": "r²SCAN+rVV10", "program": "dft", "energy_above_hull_meV_per_atom": 109, "band_gap_eV": 3.8, "magnetic_order": "none"}, "notes_on_the_results": {"notes": ["With 2% less and more volume (steps of 0.02 in ln V), and the shape and atoms relaxed, the pressure changes by +0.27 and −0.22 GPa, which is a bulk modulus of 12.4 GPa. Each 1% of volume changes a by 0.58%, b by 0.25% and c by 0.00%, and the angles too.", "The r²SCAN+rVV10 gap changes by −7 meV when squeezed and by +6 meV when stretched, so dE/d ln V is 0.32 eV and dE/dP is −25.6 meV per GPa.", "The least direct gap changes by −5 meV when squeezed and by −2 meV when stretched, so its dE/d ln V is 0.08 eV and its dE/dP is −6.2 meV per GPa. The two sides differ, so that slope is rough.", "A slope of under 1 eV in the volume is within the method's error, so even its sign is unsure.", "The remaining notes are on the crystal's structure and ground state.", "Its volume ends 7% smaller than in the measured structure from which it began. The calculation leaves out thermal and zero-point expansion."]}, "run_times": {"this_property": ["r²SCAN+rVV10 relaxation in a fixed cell, 11 runs (60 atoms, 90 k-points): from 41 s (1 step) to 3.8 min (10 steps) on 16 vCPUs (Intel Xeon), summing to 26 min.", "r²SCAN+rVV10 single point with band energies, 3 runs (60 atoms, 24 k-points): from 26 s (bands at 41 k-points) to 36 s (bands at 77 k-points) on 16 vCPUs (Intel Xeon), summing to 92 s.", "Together these used 7.5 vCPU-hours."]}}